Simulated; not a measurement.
{"conductor": "Au (fcc)", "boundary": "Σ9 (111)/(-1-15)[1-10] asymmetric tilt boundary", "disorientation_deg": 38.9, "series": ["The resistance of grain boundaries in Au (fcc): the misorientation of the (114) twin, on other planes through [1-10]", "The resistance of the Σ9 (111)/(-1-15)[1-10] asymmetric tilt boundary in cubic conductors"], "method": "Landauer transmission at zero bias between two semi-infinite perfect crystals, from plane-wave PAW DFT in our DFT code, in r²SCAN, PBEsol, LAK (the meta-GGA of Lebeda, Aschebrock and Kümmel) and PBEsol+SOC (with spin–orbit coupling), all on one structure. The junction's potential comes from a slab of 74 atoms, with about 15 Å or more of each crystal, k-points that span 38 Å or more, a Gaussian smearing of 0.1 eV and no search for lower electronic states. Each crystal's potential comes from a bulk run of its own. The plane waves fade out smoothly around 420 eV in r²SCAN, 330 eV in PBEsol, 570 eV in LAK and 330 eV in PBEsol+SOC. The conductance per area, G, is averaged over the electrons' energies at 300 K, with the atoms at rest, and is summed over 1,146 inequivalent k-points in r²SCAN, which the program refined. With G₁ and G₂ the perfect crystals' ballistic conductances, the specific resistance is 1/G − (1/G₁ + 1/G₂)/2, a formula that takes the arriving electrons' directions to be randomised. 1 fΩ m² is 10⁻¹⁵ Ω m². In r²SCAN, PBEsol, LAK and PBEsol+SOC we left out the program's second self-consistent run, at 300 K and on refined k-points.", "structure_found_by": "The clean boundary is flat, ordered and at 0 K. 1,477 trials on interatomic potentials, ranked by the learned potential PET-MAD, proposed its forms. r²SCAN relaxed the best in a periodic bicrystal, whose boundaries are about 15 Å apart, and this is the lowest that ended soundly, or the simplest that ties with it. It was then set between two perfect crystals at r²SCAN's lattice, which were held at the offset of that bicrystal's grains, and r²SCAN relaxed the 30 Å between them again, in a slab with about 7 Å or more of each.", "tests": "On 15 ordered grain boundaries in 11 conductors, 25 Å of each crystal in the slab changed the resistance by at most 0.5%. Relaxing a region about 10 Å thicker around each of those boundaries changed its resistance by at most 2%. As a second code, SIESTA with TBtrans repeated 200 of our smaller ordered boundaries in PBEsol, on the same structures and by the same formula. Of those, 95 had a guest, and 183 were drawn at random. It gave no result on 2 more. Our DFT code's whole resistance differed from SIESTA's by a median 1.3%, and by at most 20%.", "lab_check": "This method missed its lab check. As a share of what measured polycrystals show for each boundary crossed, which is itself uncertain by up to twofold, the median resistance of clean coincidence boundaries was about 90% in Al, 20% in Cu and 20% in Ni. Against less certain measurements it was about 50% in Au and 80% in Mo. Aluminium's coherent twin resisted 9 times as much as in its one measurement, in each of two programs. Earlier studies by this method missed too, as real boundaries in bulk metals resisted more than the calculated ones.", "results": {"r²SCAN": {"specific_resistance_fOhm_m2": 0.246, "conductance_per_fOhm_m2": 0.7112, "perfect_crystal's_ballistic_conductance_per_fOhm_m2": {"lower grain": 0.846, "upper grain": 0.879}, "percent_of_channels_reflected": {"lower grain": 15.9, "upper grain": 19.1}, "percent_that_must_reflect_for_want_of_a_channel_at_the_same_wavevector_of_this_cell": {"lower grain": 3.0, "upper grain": 6.0}, "program's_estimate_of_the_k_sum's_error_in_the_conductance_percent": 0.2}, "PBEsol": {"specific_resistance_fOhm_m2": 0.265, "conductance_per_fOhm_m2": 0.6998, "perfect_crystal's_ballistic_conductance_per_fOhm_m2": {"lower grain": 0.841, "upper grain": 0.877}, "percent_of_channels_reflected": {"lower grain": 16.8, "upper grain": 20.2}, "percent_that_must_reflect_for_want_of_a_channel_at_the_same_wavevector_of_this_cell": {"lower grain": 3.0, "upper grain": 7.0}, "program's_estimate_of_the_k_sum's_error_in_the_conductance_percent": 0.2}, "LAK": {"specific_resistance_fOhm_m2": 0.226, "conductance_per_fOhm_m2": 0.7229, "perfect_crystal's_ballistic_conductance_per_fOhm_m2": {"lower grain": 0.851, "upper grain": 0.878}, "percent_of_channels_reflected": {"lower grain": 15.0, "upper grain": 17.6}, "percent_that_must_reflect_for_want_of_a_channel_at_the_same_wavevector_of_this_cell": {"lower grain": 3.0, "upper grain": 6.0}, "program's_estimate_of_the_k_sum's_error_in_the_conductance_percent": 0.2}, "PBEsol+SOC": {"specific_resistance_fOhm_m2": 0.296, "conductance_per_fOhm_m2": 0.6843, "perfect_crystal's_ballistic_conductance_per_fOhm_m2": {"lower grain": 0.84, "upper grain": 0.877}, "percent_of_channels_reflected": {"lower grain": 18.5, "upper grain": 22.0}, "percent_that_must_reflect_for_want_of_a_channel_at_the_same_wavevector_of_this_cell": {"lower grain": 3.0, "upper grain": 7.0}, "program's_estimate_of_the_k_sum's_error_in_the_conductance_percent": 0.4}}, "range_across_methods_as_percent_of_their_mean": 27.1, "resistivity_that_one_such_boundary_across_a_line_every_10_nm_would_add_uOhm_cm": {"r²SCAN": 2.46, "PBEsol": 2.65, "LAK": 2.26, "PBEsol+SOC": 2.96}, "copper_calculated_likewise": {"boundary": "Σ9 (111)/(-1-15)[1-10] asymmetric tilt boundary", "specific_resistance_fOhm_m2": {"r²SCAN": 0.143, "PBEsol": 0.144, "LAK": 0.146}, "this_boundary's_over_that": {"r²SCAN": 1.7, "PBEsol": 1.8, "LAK": 1.5}}, "the_boundary": {"about": "In r²SCAN, for the clean boundary in the periodic bicrystal. A bond joins atoms within 3.52 Å. An atom is disturbed if its neighbours lie, as a root mean square, over a tenth of the shortest bond from their places in either grain. The grains are distorted even in their middles, so the bicrystal's two boundaries interact. ", "lattice_constants_A": [4.124, 4.124, 4.124], "energy_J_m2": 0.31, "excess_volume_A3_per_A2": 0.31, "repeat's_area_A2": 22.1, "the_boundary's_plane_is": "no mirror or glide plane", "disturbed_atoms_per_nm2": 54.3, "net_bonds_missing_per_nm2": 18.1, "shortest_distances_A": {"bicrystal": {"Au–Au": 2.76}, "bulk": {"Au–Au": 2.92}}}, "its_electrons": {"method": "r²SCAN", "percent_reflected_at_0.15_eV_below_the_Fermi_level_at_it_and_0.15_eV_above": [17, 18, 18], "least_and_most_Bader_charge_e": {"between_the_crystals": {"Au": [-0.03, 0.01]}, "in_the_lower_crystal": {"Au": 0.0}}}, "structure": {"repeat_in_the_plane_A": [[2.9164, 0.0, 0.0], [1.4582, 7.5772, 0.0]], "lower_crystal": {"fills_the_heights_below_A": -1.539, "vectors_A": [[1.4582, -2.5257, 0.0], [2.9164, 0.0, 0.0], [1.4582, -0.8419, 2.3813]], "atoms_A": [["Au", 0.729, 1.263, 6.796]]}, "atoms_between_A": [["Au", 2.187, 3.787, -0.348], ["Au", 0.729, 1.262, -0.347], ["Au", 3.646, 6.313, -0.348], ["Au", 0.729, 2.947, 2.037], ["Au", 2.187, 0.421, 2.034], ["Au", 2.187, 5.472, 2.036], ["Au", 2.187, 2.108, 4.42], ["Au", 2.187, 7.16, 4.42], ["Au", 3.646, 4.636, 4.422], ["Au", 0.729, 1.265, 6.805], ["Au", 2.187, 3.79, 6.801], ["Au", 3.646, 6.318, 6.806], ["Au", 0.729, 2.947, 9.187], ["Au", 2.187, 5.468, 9.188], ["Au", 2.187, 0.421, 9.189], ["Au", 2.187, 7.152, 11.572], ["Au", 3.646, 4.625, 11.588], ["Au", 2.187, 2.108, 11.582], ["Au", 2.187, 0.424, 13.944], ["Au", 2.187, 5.444, 13.978], ["Au", 0.729, 2.978, 14.005], ["Au", 3.646, 6.236, 16.293], ["Au", 0.729, 1.331, 16.276], ["Au", 2.187, 3.796, 16.622], ["Au", 2.187, 7.223, 18.461], ["Au", 0.729, 2.597, 18.846], ["Au", 3.646, 5.239, 19.818], ["Au", 2.187, 0.632, 20.642], ["Au", 2.187, 3.363, 21.355], ["Au", 2.187, 6.204, 22.191], ["Au", 0.729, 1.442, 23.0], ["Au", 3.646, 4.238, 23.754], ["Au", 3.646, 7.045, 24.571], ["Au", 2.187, 2.281, 25.37], ["Au", 2.187, 5.078, 26.15], ["Au", 0.729, 0.307, 26.951], ["Au", 0.729, 3.117, 27.745]], "upper_crystal": {"fills_the_heights_above_A": 28.138, "vectors_A": [[2.9164, 0.0, 0.0], [1.4582, 7.5772, 0.0], [0.0, 2.8064, 0.7938]], "atoms_A": [["Au", 2.187, 3.393, 21.391]]}}, "run_times": ["r²SCAN relaxation between two leads, in our DFT code (55 atoms): 133 s on 16 vCPUs (AMD EPYC).", "r²SCAN transmission in our DFT code (74 atoms): 1,900 s on 16 vCPUs (Intel Xeon).", "PBEsol transmission in our DFT code (74 atoms): 1,457 s on 16 vCPUs (Intel Xeon 6975P-C).", "LAK transmission in our DFT code (74 atoms): 1,466 s on 16 vCPUs (Intel Xeon).", "PBEsol+SOC transmission in our DFT code (74 atoms): 228 s on one H100."]}